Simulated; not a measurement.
{"formula": "Cu2HgSiSe2S2", "space_group": "Fmm2", "property": "surface energy and band edges", "of": {"face": "(1 0 1)", "terminations": ["S, with Cu2HgSi at 2.24 Å beneath it as cut", "2 Se, with S at 0.30 Å beneath it as cut"]}, "method": {"name": "r²SCAN on a slab, with HSE06 for the band edges that are marked so", "program": "dft", "known_error": "We haven't tested such a face's values against measurement."}, "notes": ["The cut breaks 3.8 Cu–S (2.29 Å), 3.8 Cu–Se (2.43 Å) and 3.8 Hg–S (2.65 Å) bonds per nm², for the two new faces together.", "The slab's two sides differ, so its energy and stress are their means, and any pair of numbers is in the order of the terminations.", "The slab is bare and stoichiometric. A learned potential (PET-OMat) chose its cut and starting positions, from which r²SCAN relaxed it, with its middle held. A reconstruction may have been missed.", "The values leave out spin–orbit coupling.", "The remaining notes are on the crystal's structure and ground state.", "r²SCAN puts Cu's and Ag's filled d levels too high, so such a compound's gap is typically 0.6 to 1.1 eV too narrow, and can close."], "values": {"mean_surface_energy_J_per_m2": 0.42, "ionisation_energy_eV": null, "electron_affinity_eV": null, "mean_tensile_surface_stress_averaged_over_directions_N_per_m": -0.1, "outer_atoms_move_out_from_slab_middle_A": [{"S": 0.15}, {"Se": 0.14}]}, "structure": {"cell": {"a": 7.92, "b": 7.962, "c": 10.574}, "sites": [["Cu", "8b", 0.25, 0.25, 0], ["Hg", "4a", 0, 0, 0.2376], ["Si", "4a", 0, 0, 0.7272], ["Se", "8c", 0, 0.2195, 0.8681], ["S", "8d", 0.2167, 0, 0.6043]], "relaxed_in": "r²SCAN", "starting_structure": "a calculated one from the Open Quantum Materials Database", "slab": {"atoms": 48, "thickness_A": 19.0, "surface_cell": {"a": 6.61, "b": 7.96, "gamma": 90.0}}}, "ground_state": {"method": "r²SCAN", "program": "dft", "energy_above_hull_meV_per_atom": 23, "magnetic_order": "none"}, "notes_on_the_results": {"notes": ["Once relaxed, the slab seems to have an electric field inside, which tilts its levels from one face to the other. So its levels are unreliable, and aren't given as values."]}, "run_times": {"this_property": ["The learned potential PET-OMat, first guess at the structure, which DFT may not use (8 atoms): 13 s on 4 vCPUs (AMD EPYC).", "The learned potential PET-OMat, screening and relaxations of candidate slabs, 4 runs (at most 128 atoms): from 68 s (1 face) to 6.9 min (13 faces) on 16 vCPUs, summing to 11 min.", "r²SCAN single point, 26 runs: from 26 s (32 atoms, 25 k-points, cell with vacuum) to 10 min (80 atoms, 54 k-points, cell with vacuum) on 16 vCPUs (AMD EPYC), summing to 69 min.", "r²SCAN single point, 7 runs: from 33 s (8 atoms, 175 k-points) to 87 s (16 atoms, 132 k-points) on 4 vCPUs (AMD EPYC), summing to 6.3 min.", "r²SCAN relaxation in a fixed cell, 6 runs (cell with vacuum): from 44 s (32 atoms, 12 k-points, 5 steps) to 6.7 min (96 atoms, 8 k-points, 9 steps) on 16 vCPUs (AMD EPYC), summing to 20 min.", "r²SCAN single point with band energies, 3 runs (cell with vacuum): from 1.9 min (48 atoms, 20 k-points, bands at 16 k-points) to 8.2 min (80 atoms, 15 k-points, bands at 17 k-points) on 16 vCPUs (AMD EPYC), summing to 16 min.", "r²SCAN single point with band energies (8 atoms, 5×5×5 k-mesh, bands at 1 k-point): 21 s on 4 vCPUs (AMD EPYC).", "HSE06 single point with band energies (8 atoms, 5×5×5 k-mesh, bands at 2 k-points): 48 s on 16 vCPUs (AMD EPYC).", "HSE06 single point, 3 runs (cell with vacuum): from 16 min (32 atoms, 9 k-points) to 1.8 h (48 atoms, 6 k-points) on 16 vCPUs (AMD EPYC), summing to 3.3 h.", "Together these used 85 vCPU-hours.", "These runs were for 7 cuts of its faces together."]}}